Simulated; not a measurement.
{"formula": "Ba6Nb5S17", "space_group": "P1", "property": "core-level shift in X-ray photoemission", "of": {"line": "Ba 3d", "reference": "barium, in space group 229"}, "method": {"name": "r²SCAN without spin–orbit coupling, with a core electron taken out of one atom in a supercell of 56 atoms, and the valence electrons relaxed (ΔSCF). Our own script subtracts the reference crystal's result", "program": "VASP 6.6.1, with our DFT code and pydefect 0.10.1 for a charged supercell's images", "known_error": "Our only tests on magnets were ten lines of Fe, Co, Ni, NiO, Co₃Sn₂S₂, CuBi₂O₄ and VN (to which r²SCAN gives moments), of which divalent Cu's lay 1.5 eV below the measured one, and the others from 0.7 below to 0.4 above, while in ionic oxides without moments most lines were about 1 eV too high."}, "notes": ["The spins were started in the crystal's antiferromagnetic order. The reference, barium, is calculated with no moments allowed, so any shift includes what the moments themselves do.", "The hole leaves the supercell charged. The screening part includes a correction of +0.18 eV for its periodic images, with the electrons' permittivity of 8.5 to 15.8 that our DFT code gives in PBEsol+U.", "Counted from the valence band's top, as the known error's measurements of such crystals are too, a shift tells as much of that top as of the atom's charge. Counted from the Fermi level, as most spectra are, the line would lie higher by up to that top's real distance from the conduction band. The top is r²SCAN's, whose error differs between kinds of state, so a small shift between two crystals with unlike tops may be the functional's.", "The sites of Ba are numbered as the structure lists them, and a value without a site is the mean over its atoms.", "A positive shift is a higher binding energy than the reference's. The initial-state part is from the level's depth in the ground state, and the screening part is positive where the hole is screened less well than in the reference. Satellites, vibrations and surfaces are left out.", "The level's depth is from the crystal's own cell, and the screening part from two runs of the supercell with the same settings, with the hole and without. There the hole's atom is a species of its own, and the others may have softer PAW files.", "The reference was calculated at its measured structure.", "The remaining notes are on the crystal's structure and ground state.", "r²SCAN+rVV10 can choose the wrong magnetic order, or give one to a crystal that really has none."], "caution": "The crystal's structure or ground state is in some doubt; see the notes after the results.", "values": {"binding_energy_from_the_valence_band_top_eV": 780.83, "binding_energy_shift_eV": 0.33, "initial_state_part_eV": -0.97, "screening_part_eV": 1.31, "binding_energy_from_the_valence_band_top_by_site_eV": {"Ba1": 780.84, "Ba2": 780.9, "Ba3": 780.79, "Ba4": 780.74, "Ba5": 780.83, "Ba6": 780.9}, "binding_energy_shift_by_site_eV": {"Ba1": 0.34, "Ba2": 0.4, "Ba3": 0.29, "Ba4": 0.24, "Ba5": 0.33, "Ba6": 0.4}, "initial_state_part_by_site_eV": {"Ba1": -0.97, "Ba2": -0.9, "Ba3": -1.01, "Ba4": -1.07, "Ba5": -0.98, "Ba6": -0.92}, "screening_part_by_site_eV": {"Ba1": 1.31, "Ba2": 1.3, "Ba3": 1.3, "Ba4": 1.31, "Ba5": 1.31, "Ba6": 1.32}, "counted_from": "the valence band's top", "reference_counted_from": "the Fermi level"}, "structure": {"cell": {"a": 8.772, "b": 8.949, "c": 8.915, "alpha": 83.53, "beta": 82.62, "gamma": 84.69}, "sites": [["Ba", "1a", 0, 0, 0], ["Ba", "1a", 0.1486, 0.8399, 0.5011], ["Ba", "1a", 0.3308, 0.3667, 0.331], ["Ba", "1a", 0.494, 0.175, 0.8656], ["Ba", "1a", 0.6635, 0.6719, 0.6834], ["Ba", "1a", 0.8201, 0.519, 0.178], ["Nb", "1a", 0.0838, 0.4223, 0.7559], ["Nb", "1a", 0.2454, 0.6074, 0.9166], ["Nb", "1a", 0.4342, 0.7804, 0.118], ["Nb", "1a", 0.7703, 0.0938, 0.3866], ["Nb", "1a", 0.9028, 0.2568, 0.5981], ["S", "1a", 0.0051, 0.1944, 0.3319], ["S", "1a", 0.1616, 0.3425, 0.0069], ["S", "1a", 0.1564, 0.6768, 0.1708], ["S", "1a", 0.1719, 0.173, 0.6564], ["S", "1a", 0.3074, 0.0102, 0.1761], ["S", "1a", 0.3367, 0.8517, 0.8208], ["S", "1a", 0.3368, 0.5097, 0.6668], ["S", "1a", 0.494, 0.6827, 0.3541], ["S", "1a", 0.498, 0.5222, 0.0068], ["S", "1a", 0.643, 0.1889, 0.1839], ["S", "1a", 0.642, 0.3196, 0.519], ["S", "1a", 0.6676, 0.8534, 0.0056], ["S", "1a", 0.8039, 0.0047, 0.6632], ["S", "1a", 0.8262, 0.3257, 0.8549], ["S", "1a", 0.8303, 0.8468, 0.3404], ["S", "1a", 0.9847, 0.6752, 0.8395], ["S", "1a", 0.9811, 0.5141, 0.5091]], "relaxed_in": "r²SCAN+rVV10", "starting_structure": "a calculated one from the Materials Project"}, "ground_state": {"method": "r²SCAN+rVV10", "program": "our DFT code", "energy_above_hull_meV_per_atom": 24, "magnetic_order": "antiferromagnetic", "kind_of_order_is_decided_in_this_method": false}, "notes_on_the_results": {"notes": ["The remaining notes are on the crystal's structure and ground state.", "In r²SCAN+rVV10, a gap as narrow as this crystal's is often half the real one, or less."]}, "run_times": {"this_property": ["Our DFT code, PBEsol+U DFPT permittivity and Born charges with their ground state (56 atoms, 3×3×3 k-mesh, further k-points of its own for the field's response, spin-polarised): 57 min on 16 vCPUs (Intel Xeon).", "pydefect, image-charge correction: 2 s on 4 vCPUs (AMD EPYC).", "Its runs, timed or not, include those on its reference."]}}